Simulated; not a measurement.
{"formula": "Y2Ga2Al", "space_group": "C2/m", "property": "orbital make-up of the electronic states", "method": {"name": "r²SCAN, with Löwdin's projections of the states", "program": "our DFT code", "known_error": "In our tests on 61 crystals, our DFT code and VASP agreed within 0.05 eV on a centre and 1 point on a share nine times in ten, but another choice of orbitals often changes a share by 10 to 60% of itself, and typically moves a centre by 0.1 eV, or by 0.3 for an early metal's d and 0.7 for a metal's p."}, "notes": ["Our DFT code projects the states on free atoms' orbitals, made orthogonal by Löwdin's method, and our own script averages over energy, so counts and shares are approximate.", "A shell's centre is the mean energy of the middle 80% of its filled states, over all its element's atoms, and its marks are the means around their 10% and 90% points. Its count includes its share of the bonds, so a formally empty shell has one too.", "Energies are from the Fermi level, and states are counted down to −17 eV. A shell may have gaps between its marks, so its centre is a mean and needn't be a level. Weight in a distant band can pull a mark far out, and the centre too.", "Densities of states are of both spins, and are converged to about 5%, except beside narrow peaks and in dips. Those at the Fermi level are averaged over about 0.1 eV, so beside a steep edge they take in its tail.", "The rest of the states lies in shells that aren't named, such as most elements' outer s, or in no orbital, as between the atoms. Most metals' empty p shells aren't projected on, so their neighbours' counts and shares take in part of that weight.", "The d shell of Y is wide enough to take in part of the neighbours' states, so its weight in the filled states and at the Fermi level can be too high."], "caution": "The crystal's structure or ground state is in some doubt; see the notes after the results.", "structure": {"cell": {"a": 10.929, "b": 4.32, "c": 10.432, "beta": 118}, "sites": [["Y", "4i", 0.0054, 0, 0.1788], ["Y", "4i", 0.1839, 0, 0.602], ["Ga", "4i", 0.362, 0, 0.9349], ["Ga", "4i", 0.4781, 0, 0.6128], ["Al", "4i", 0.2839, 0, 0.1484]], "relaxed_in": "r²SCAN", "starting_structure": "a calculated one from the Alexandria database"}, "values": {"filled_shells": {"Y 4d": {"electrons_per_atom": 2.1, "centre_eV": -1.93, "lower_mark_eV": -6.1, "upper_mark_eV": -0.3}, "Ga 4s": {"electrons_per_atom": 1.1, "centre_eV": -6.69, "lower_mark_eV": -8.8, "upper_mark_eV": -3.0}, "Ga 4p": {"electrons_per_atom": 2.4, "centre_eV": -2.5, "lower_mark_eV": -6.1, "upper_mark_eV": -0.8}, "Al 3p": {"electrons_per_atom": 2.1, "centre_eV": -3.36, "lower_mark_eV": -7.7, "upper_mark_eV": -1.0}}, "states_at_the_fermi_level_per_eV_per_atom": 0.47, "mean_states_per_eV_per_atom_in_ranges_from_the_fermi_level": {"−1.5 to 0 eV": 0.58, "−0.3 to 0 eV": 0.39, "0 to 0.3 eV": 0.61, "0 to 1.5 eV": 0.48}, "shares_at_the_fermi_level_percent": {"Y 4d": 64, "Ga 4p": 19, "Al 3p": 8, "Ga 4s": 3, "the rest": 6}, "states_at_the_fermi_level_per_eV_per_atom_of_its_element": {"Y 4d": 0.76, "Ga 4s": 0.035, "Ga 4p": 0.22, "Al 3p": 0.2}}, "ground_state": {"method": "r²SCAN", "program": "our DFT code", "energy_above_hull_meV_per_atom": 14, "magnetic_order": "ferromagnetic"}, "notes_on_the_results": {"notes": ["Within 1.5 eV of the Fermi level the density of states, per eV and atom and averaged over about 0.1 eV, is highest (0.82) at −1.20 eV. It stays above half of that from −2.53 to −0.43 eV, which reaches beyond those 1.5 eV. Within 1.5 eV of the Fermi level it is lowest (0.35) at +1.25 eV.", "The remaining notes are on the crystal's structure and ground state.", "Another structure of this formula, one from Alexandria in space group P4/mbm, lies 11 meV per atom below the crystal.", "DFT often gives a metal weak moments that the real one lacks, so this one's may not be real."]}, "run_times": {"this_property": ["Our DFT code, r²SCAN single point with density of states, 2 runs (10 atoms, 9×9×9 k-mesh, 17×17×17 k-mesh for the density of states, spin-polarised): 3.7 to 3.9 min each on 16 vCPUs (AMD EPYC)."]}}